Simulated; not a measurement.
{"material": "KTa₀.₅Nb₀.₅O₃/K₀.₅Ag₀.₅NbO₃ on SrTiO₃(001)", "family": "junctions of perovskite oxides", "design": {"substrate": "SrTiO3", "face": "001", "first": "KTa0.5Nb0.5O3", "second": "K0.5Ag0.5NbO3"}, "junction": "KTa₀.₅Nb₀.₅O₃/K₀.₅Ag₀.₅NbO₃ on SrTiO₃(001)", "structure": "perovskite", "substrate": "SrTiO₃", "face": "(001)", "method": {"program": "dft", "version": "0.2.0 for most permittivities and relaxations of superlattices", "settings": "PAW at 520 eV. Each layer is relaxed in r²SCAN as a strained bulk crystal. Its band edges are those of a dielectric-dependent hybrid, which is PBE0 with its share of exact exchange set once to the inverse of the layer's electronic permittivity in r²SCAN. r²SCAN adds the shifts from a finer k-mesh and from spin–orbit coupling. The potentials at the atoms of an r²SCAN superlattice line up the two layers, whose middles are held while the interfaces relax, and the barriers are the mean of its two interfaces'."}, "check_against_measurements": {"summary": "The barrier for holes was compared with five measured junctions (Schafranek et al., 2011; Treske et al., 2015; Baniecki et al., 2017; Kim et al., 2019; Hoffmann et al., 2026), which are too few for a verdict. Two of the five are photoemission values that their authors think 0.3 and 0.4 eV too small, and two more junctions were left out since laboratories disagree. Its mean error was 0.58 eV in a value, more than the measured values' mean size of 0.34 eV, and 0.43 eV in a change between two junctions, which beats predicting no change (0.73 eV) only through one of the five. Two barriers calculated as 1.1 eV were measured as 0.16 and 0.30 eV, and one calculated as −0.54 eV as 0.15 eV. HSE06, which hadn't been chosen beforehand, did better on the same five, with 0.37 eV in a value and 0.16 eV in a change. The barrier for electrons did worse than predicting no change, with a mean error of 1.2 eV on six junctions, whose values were derived from valence offsets and gaps, or from tunnelling fits that their authors call underestimates (Kim et al., 2017 and 2019; Cho et al., 2021). Alloys and the gaps are unchecked.", "properties": {"barrier for holes": {"bar": "missed, with too few cases, an error in a change of 0.43 eV, against a bar of 0.35 and 0.73 for predicting no change, and an error in a value of 0.58 eV, against a bar of 0.17", "least_change_taken_as_resolved": "0.75 eV"}}, "failed": {"barrier for electrons": "an error in a change of 0.83 eV, against a bar of 0.13 and 0.27 for predicting no change"}}, "warnings": "An alloy is one small ordered cell, the interfaces are undoped, and the atoms don't vibrate. Whether a layer could be grown, or would relax its strain, separate or take another structure, is untested. Each bulk layer keeps a centre of inversion, so a ferroelectric is calculated unpolarised. The superlattice's free planes can polarise. In five junctions with a titanate, barring their moves in the plane changed the r²SCAN line-up by up to 0.05 eV. Relaxed in the DFT code's r²SCAN, eleven alloys' lattice constants lay from 0.1% below to 0.8% above the interpolated ones, so an alloy's strains can be out by that much. Two B cations in equal amounts are in rock-salt order, whose gap may be far from a random alloy's. The layers share an AO plane at one interface and a BO₂ plane at the other, and the barriers are the mean of the two. Those planes leave no charge even where the cations' valences differ, so any electron gas is left out.", "definitions": "The barrier for electrons is the second layer's conduction edge less the first's, and that for holes is the first's valence edge less the second's. Of the four methods, the last is the result, and the only one that the check against measurements speaks of. The substrate only sets the lattice in the plane. Strain is positive under tension, against a lattice that in an alloy is interpolated linearly between calculated ones.", "barriers_from_the_first_layer_into_the_second_eV": {"r²SCAN": {"electrons": -0.185, "holes": -0.426}, "HSE06": {"electrons": -0.219, "holes": -0.325}, "dielectric-dependent hybrid": {"electrons": -0.288, "holes": -0.542}, "that hybrid with spin–orbit coupling": {"electrons": -0.207, "holes": -0.582}}, "calculated_alignment": "straddling (type I)", "layers": [{"material": "KTa₀.₅Nb₀.₅O₃", "is_an_ordered_model_of_an_alloy": true, "strains_along_the_cell_vectors_in_the_plane_percent": [-2.18, -2.18], "principal_strains_in_the_plane_percent": [-2.18, -2.18], "strain_along_the_growth_percent": 0.86, "mean_bonds_A": {"Ta–O": 1.972, "Nb–O": 1.974}, "mean_B_O_B_angles_degrees": {"in the plane": 179.9, "across the plane": 180.0}, "electronic_permittivity_r2scan": 5.23, "share_of_exact_exchange": 0.191, "orbitals_of_the_edges_r2scan": {"valence": {"O 2p": 0.999}, "conduction": {"Ta 5d": 0.428, "Nb 4d": 0.568}}, "gap_eV": {"r²SCAN": 2.3, "HSE06": 3.226, "dielectric-dependent hybrid": 3.461, "that hybrid with spin–orbit coupling": 3.378}, "structure_before_relaxing_A": {"symbols": ["O", "O", "O", "O", "O", "O", "O", "O", "O", "O", "O", "O", "Ta", "Nb", "Nb", "Ta", "K", "K", "K", "K"], "cell": [[5.524, 0.0, 0.0], [0.0, 5.524, 0.0], [0.0, 0.0, 8.092222]], "positions": [[1.2429, 1.5191, -0.202307], [4.0049, 1.2429, 0.202307], [1.5191, 4.2811, -0.202307], [4.2811, 4.0049, 0.202307], [0.276198, 0.0, 2.023055], [2.485802, 2.762, 2.023055], [1.2429, 1.5191, 4.248418], [4.0049, 1.2429, 3.843804], [1.5191, 4.2811, 4.248418], [4.2811, 4.0049, 3.843804], [-0.276198, 0.0, 6.069166], [3.038198, 2.762, 6.069166], [0.0, 0.0, 0.0], [2.762, 2.762, 0.0], [0.0, 0.0, 4.046111], [2.762, 2.762, 4.046111], [2.762, 0.0, 2.023055], [0.0, 2.762, 2.023055], [2.762, 0.0, 6.069166], [0.0, 2.762, 6.069166]]}, "structure_after_relaxing_A": {"symbols": ["O", "O", "O", "O", "O", "O", "O", "O", "O", "O", "O", "O", "Ta", "Nb", "Nb", "Ta", "K", "K", "K", "K"], "cell": [[5.524, 0.0, 0.0], [0.0, 5.524, 0.0], [0.000159, 0.0, 8.055068]], "positions": [[1.381514, 1.382633, 8.055112], [4.141329, 1.381298, -6.7e-05], [1.382831, 4.142702, 8.055135], [4.142646, 4.141367, -4.4e-05], [-2.8e-05, -3.6e-05, 2.007896], [2.762108, 2.761964, 2.019638], [1.379409, 1.380702, 4.027467], [4.143434, 1.379367, 4.027578], [1.380726, 4.144633, 4.02749], [4.144751, 4.143298, 4.027601], [5.524188, 3.6e-05, 6.047172], [2.762051, 2.762036, 6.03543], [0.0, -0.0, 0.0], [2.762, 2.762, 0.0], [8e-05, -0.0, 4.027534], [2.76208, 2.762, 4.027534], [2.762051, -1.1e-05, 2.01378], [2.8e-05, 2.761989, 2.013754], [2.762108, 1.1e-05, 6.041288], [0.000131, 2.762011, 6.041314]]}}, {"material": "K₀.₅Ag₀.₅NbO₃", "is_an_ordered_model_of_an_alloy": true, "strains_along_the_cell_vectors_in_the_plane_percent": [-1.41, -1.41], "principal_strains_in_the_plane_percent": [-1.41, -1.41], "strain_along_the_growth_percent": 0.94, "mean_bonds_A": {"Nb–O": 1.982}, "mean_B_O_B_angles_degrees": {"in the plane": 165.8, "across the plane": 168.6}, "electronic_permittivity_r2scan": 6.3, "share_of_exact_exchange": 0.159, "orbitals_of_the_edges_r2scan": {"valence": {"O 2p": 0.47, "Ag 4d": 0.529}, "conduction": {"Nb 4d": 1.0}}, "gap_eV": {"r²SCAN": 1.689, "HSE06": 2.682, "dielectric-dependent hybrid": 2.632, "that hybrid with spin–orbit coupling": 2.588}, "structure_before_relaxing_A": {"symbols": ["O", "O", "O", "O", "O", "O", "O", "O", "O", "O", "O", "O", "Nb", "Nb", "Nb", "Nb", "K", "Ag", "K", "Ag"], "cell": [[5.524, 0.0, 0.0], [0.0, 5.524, 0.0], [0.0, 0.0, 7.991801]], "positions": [[1.2429, 1.5191, -0.199791], [4.0049, 1.2429, 0.199791], [1.5191, 4.2811, -0.199791], [4.2811, 4.0049, 0.199791], [0.276206, 0.0, 1.99795], [2.485794, 2.762, 1.99795], [1.2429, 1.5191, 4.195691], [4.0049, 1.2429, 3.796109], [1.5191, 4.2811, 4.195691], [4.2811, 4.0049, 3.796109], [-0.276206, 0.0, 5.99385], [3.038206, 2.762, 5.99385], [0.0, 0.0, 0.0], [2.762, 2.762, 0.0], [0.0, 0.0, 3.9959], [2.762, 2.762, 3.9959], [2.762, 0.0, 1.99795], [0.0, 2.762, 1.99795], [2.762, 0.0, 5.99385], [0.0, 2.762, 5.99385]]}, "structure_after_relaxing_A": {"symbols": ["O", "O", "O", "O", "O", "O", "O", "O", "O", "O", "O", "O", "Nb", "Nb", "Nb", "Nb", "K", "Ag", "K", "Ag"], "cell": [[5.524, 0.0, 0.0], [0.0, 5.524, 0.0], [0.0, 0.0, 7.998595]], "positions": [[1.240899, 1.521101, 7.789851], [4.001906, 1.239904, -8e-06], [1.522094, 4.284096, 7.998603], [4.283101, 4.002899, 0.208744], [0.102548, 0.170794, 1.999649], [2.591275, 2.6594, 1.999649], [1.240899, 1.521101, 4.208041], [4.001906, 1.239904, 3.999306], [1.522094, 4.284096, 3.999289], [4.283101, 4.002899, 3.790554], [5.421452, -0.170794, 5.998946], [2.932725, 2.8646, 5.998946], [-0.0, -0.0, 0.0], [2.762, 2.762, 0.0], [-0.0, -0.0, 3.999297], [2.762, 2.762, 3.999297], [2.789783, -0.027762, 1.999649], [0.019536, 2.742438, 1.999649], [2.734217, 0.027762, 5.998946], [-0.019536, 2.781562, 5.998946]]}}], "superlattice": {"thicknesses_A": {"K₀.₅Ag₀.₅NbO₃": 22.0, "KTa₀.₅Nb₀.₅O₃": 26.2}, "atoms_held": [1, 3, 6, 8, 11, 14, 17, 20, 23, 26, 29, 31, 34, 36, 39, 42, 45, 48, 51, 53, 56, 59, 63, 66, 70, 73, 76, 79, 82, 85, 89, 92, 95, 98, 102, 105, 108, 111, 115, 118], "structure_before_relaxing_A": {"symbols": ["O", "O", "O", "O", "O", "O", "O", "O", "O", "O", "O", "O", "O", "O", "O", "O", "O", "O", "O", "O", "O", "O", "O", "O", "O", "O", "O", "O", "O", "O", "O", "O", "O", "Nb", "Nb", "Nb", "Nb", "Nb", "Nb", "Nb", "Nb", "Nb", "Nb", "Nb", "K", "K", "K", "Ag", "Ag", "Ag", "K", "K", "Ag", "Ag", "Ag", "O", "O", "O", "O", "O", "O", "O", "O", "O", "O", "O", "O", "O", "O", "O", "O", "O", "O", "O", "O", "O", "O", "O", "O", "O", "O", "O", "O", "O", "O", "O", "O", "O", "O", "O", "O", "O", "O", "O", "Ta", "Ta", "Ta", "Nb", "Nb", "Nb", "Nb", "Nb", "Nb", "Nb", "Ta", "Ta", "Ta", "K", "K", "K", "K", "K", "K", "K", "K", "K", "K", "K", "K", "K"], "cell": [[5.524, 0.0, 0.0], [0.0, 5.524, 0.0], [0.000517, 0.0, 48.175107]], "positions": [[1.241416, 1.521101, 47.966363], [1.240899, 1.521101, 7.789851], [1.240899, 1.521101, 15.788446], [4.001906, 1.239904, 7.998587], [4.001906, 1.239904, 15.997182], [1.522094, 4.284096, 8e-06], [1.522094, 4.284096, 7.998603], [1.522094, 4.284096, 15.997198], [4.283101, 4.002899, 8.207339], [4.283101, 4.002899, 16.205934], [0.102548, 0.170794, 1.999649], [0.102548, 0.170794, 9.998244], [0.102548, 0.170794, 17.996839], [2.591275, 2.6594, 1.999649], [2.591275, 2.6594, 9.998244], [2.591275, 2.6594, 17.996839], [1.240899, 1.521101, 4.208041], [1.240899, 1.521101, 12.206636], [1.240899, 1.521101, 20.205231], [4.001906, 1.239904, 3.999306], [4.001906, 1.239904, 11.997901], [4.001906, 1.239904, 19.996496], [1.522094, 4.284096, 3.999289], [1.522094, 4.284096, 11.997884], [1.522094, 4.284096, 19.996479], [4.283101, 4.002899, 3.790554], [4.283101, 4.002899, 11.789149], [4.283101, 4.002899, 19.787744], [5.421452, 5.353206, 5.998946], [5.421452, 5.353206, 13.997541], [2.932725, 2.8646, 5.998946], [2.932725, 2.8646, 13.997541], [2.932725, 2.8646, 21.996136], [-0.0, 0.0, 0.0], [5.524, 0.0, 7.998595], [5.524, 0.0, 15.99719], [2.762, 2.762, 7.998595], [2.762, 2.762, 15.99719], [5.524, 0.0, 3.999297], [5.524, 0.0, 11.997892], [5.524, 0.0, 19.996487], [2.762, 2.762, 3.999297], [2.762, 2.762, 11.997892], [2.762, 2.762, 19.996487], [2.789783, 5.496238, 1.999649], [2.789783, 5.496238, 9.998244], [2.789783, 5.496238, 17.996839], [0.019536, 2.742438, 1.999649], [0.019536, 2.742438, 9.998244], [0.019536, 2.742438, 17.996839], [2.734217, 0.027762, 5.998946], [2.734217, 0.027762, 13.997541], [5.504464, 2.781562, 5.998946], [5.504464, 2.781562, 13.997541], [5.504464, 2.781562, 21.996136], [1.381394, 1.382633, 24.009947], [1.381553, 1.382633, 32.065015], [1.381712, 1.382633, 40.120083], [4.141368, 1.381298, 24.009836], [4.141527, 1.381298, 32.064904], [4.141686, 1.381298, 40.119972], [4.141845, 1.381298, 48.17504], [1.382711, 4.142702, 24.00997], [1.38287, 4.142702, 32.065038], [1.383029, 4.142702, 40.120106], [4.142685, 4.141367, 24.009859], [4.142844, 4.141367, 32.064927], [4.143003, 4.141367, 40.119995], [4.143162, 4.141367, 48.175063], [5.524011, 5.523964, 26.017799], [5.52417, 5.523964, 34.072867], [5.524329, 5.523964, 42.127935], [2.762147, 2.761964, 26.029541], [2.762306, 2.761964, 34.084609], [2.762465, 2.761964, 42.139677], [1.379448, 1.380702, 28.03737], [1.379607, 1.380702, 36.092438], [1.379766, 1.380702, 44.147506], [4.143473, 1.379367, 28.037481], [4.143632, 1.379367, 36.092549], [4.143791, 1.379367, 44.147617], [1.380765, 4.144633, 28.037393], [1.380924, 4.144633, 36.092461], [1.381083, 4.144633, 44.147529], [4.14479, 4.143298, 28.037504], [4.144949, 4.143298, 36.092572], [4.145108, 4.143298, 44.14764], [5.524068, 3.6e-05, 22.002007], [5.524227, 3.6e-05, 30.057075], [5.524386, 3.6e-05, 38.112143], [0.000545, 3.6e-05, 46.167211], [2.76209, 2.762036, 30.045333], [2.762249, 2.762036, 38.100401], [2.762408, 2.762036, 46.155469], [5.524039, 0.0, 24.009903], [5.524198, 0.0, 32.064971], [5.524357, 0.0, 40.120039], [2.762039, 2.762, 24.009903], [2.762198, 2.762, 32.064971], [2.762357, 2.762, 40.120039], [2.762, 2.762, 0.0], [5.524119, 0.0, 28.037437], [5.524278, 0.0, 36.092505], [5.524437, 0.0, 44.147573], [2.762119, 2.762, 28.037437], [2.762278, 2.762, 36.092505], [2.762437, 2.762, 44.147573], [2.76209, 5.523989, 26.023683], [2.762249, 5.523989, 34.078751], [2.762408, 5.523989, 42.133819], [5.524067, 2.761989, 26.023657], [5.524226, 2.761989, 34.078725], [5.524385, 2.761989, 42.133793], [2.761988, 1.1e-05, 21.996123], [2.762147, 1.1e-05, 30.051191], [2.762306, 1.1e-05, 38.106259], [2.762465, 1.1e-05, 46.161327], [5.52417, 2.762011, 30.051217], [5.524329, 2.762011, 38.106285], [5.524488, 2.762011, 46.161353]]}, "structure_after_relaxing_A": {"symbols": ["O", "O", "O", "O", "O", "O", "O", "O", "O", "O", "O", "O", "O", "O", "O", "O", "O", "O", "O", "O", "O", "O", "O", "O", "O", "O", "O", "O", "O", "O", "O", "O", "O", "Nb", "Nb", "Nb", "Nb", "Nb", "Nb", "Nb", "Nb", "Nb", "Nb", "Nb", "K", "K", "K", "Ag", "Ag", "Ag", "K", "K", "Ag", "Ag", "Ag", "O", "O", "O", "O", "O", "O", "O", "O", "O", "O", "O", "O", "O", "O", "O", "O", "O", "O", "O", "O", "O", "O", "O", "O", "O", "O", "O", "O", "O", "O", "O", "O", "O", "O", "O", "O", "O", "O", "O", "Ta", "Ta", "Ta", "Nb", "Nb", "Nb", "Nb", "Nb", "Nb", "Nb", "Ta", "Ta", "Ta", "K", "K", "K", "K", "K", "K", "K", "K", "K", "K", "K", "K", "K"], "cell": [[5.524, 0.0, 0.0], [0.0, 5.524, 0.0], [0.000517, 0.0, 48.175107]], "positions": [[1.346303, 1.432153, 48.111377], [1.240899, 1.521101, 7.789851], [1.268677, 1.50694, 15.808361], [4.001906, 1.239904, 7.998587], [4.029812, 1.241871, 15.99295], [1.447665, 4.212543, -0.024521], [1.522094, 4.284096, 7.998603], [1.561289, 4.302943, 15.99328], [4.283101, 4.002899, 8.207339], [4.325458, 3.97363, 16.201906], [0.063791, 0.10353, 1.998764], [0.102548, 0.170794, 9.998244], [0.087877, 0.154971, 18.004014], [2.676522, 2.706334, 2.003371], [2.591275, 2.6594, 9.998244], [2.619769, 2.680731, 17.996483], [1.259553, 1.513356, 4.159767], [1.240899, 1.521101, 12.206636], [1.182811, 1.58664, 20.155018], [4.012739, 1.215505, 4.000878], [4.001906, 1.239904, 11.997901], [3.978029, 1.250581, 20.000427], [1.578856, 4.309605, 4.000403], [1.522094, 4.284096, 11.997884], [1.546532, 4.338479, 20.007435], [4.349971, 3.943361, 3.829061], [4.283101, 4.002899, 11.789149], [4.275025, 4.021411, 19.856465], [5.432955, 5.359975, 6.001291], [5.421452, 5.353206, 13.997541], [2.934066, 2.855489, 5.999733], [2.932725, 2.8646, 13.997541], [2.854931, 2.816068, 22.003502], [-0.001658, -0.060114, -0.005382], [5.524, 0.0, 7.998595], [5.447969, -0.020903, 16.002577], [2.762, 2.762, 7.998595], [2.677981, 2.768552, 15.99379], [5.438266, -0.019891, 3.993557], [5.524, 0.0, 11.997892], [5.541395, -0.083758, 19.995607], [2.678474, 2.779856, 4.006895], [2.762, 2.762, 11.997892], [2.743372, 2.677201, 20.007154], [2.761914, 5.503832, 1.97049], [2.789783, 5.496238, 9.998244], [2.78299, 5.488512, 17.996233], [-0.023098, 2.697742, 1.994406], [0.019536, 2.742438, 9.998244], [-0.033012, 2.700119, 18.008208], [2.7192, 0.035534, 6.007144], [2.734217, 0.027762, 13.997541], [5.484291, 2.754836, 6.001885], [5.504464, 2.781562, 13.997541], [5.483034, 2.744898, 22.013714], [1.32684, 1.435692, 23.937253], [1.381553, 1.382633, 32.065015], [1.381932, 1.38297, 40.116546], [4.103014, 1.354261, 24.02859], [4.141527, 1.381298, 32.064904], [4.143506, 1.383375, 40.119234], [4.129249, 1.374765, 48.15946], [1.40496, 4.177515, 24.021705], [1.38287, 4.142702, 32.065038], [1.383666, 4.143719, 40.118785], [4.14547, 4.138893, 24.068732], [4.142844, 4.141367, 32.064927], [4.142286, 4.142788, 40.1215], [4.183662, 4.119935, 48.243693], [5.544397, 5.544108, 26.015758], [5.52417, 5.523964, 34.072867], [5.528765, 5.528381, 42.1253], [2.741521, 2.743251, 26.029443], [2.762306, 2.761964, 34.084609], [2.758055, 2.758993, 42.137829], [1.378618, 1.379886, 28.050694], [1.379607, 1.380702, 36.092438], [1.381316, 1.381109, 44.159938], [4.142532, 1.379298, 28.0373], [4.143632, 1.379367, 36.092549], [4.151738, 1.388223, 44.143562], [1.375044, 4.140028, 28.037869], [1.380924, 4.144633, 36.092461], [1.382556, 4.147414, 44.144391], [4.139832, 4.14681, 28.022053], [4.144949, 4.143298, 36.092572], [4.140761, 4.150136, 44.130059], [5.468087, -0.072373, 22.004859], [5.520848, -0.002988, 30.056735], [5.524386, 3.6e-05, 38.112143], [-0.019361, -0.016381, 46.161935], [2.764809, 2.765176, 30.045151], [2.762249, 2.762036, 38.100401], [2.782053, 2.783907, 46.1518], [5.528824, -0.013898, 24.006252], [5.524198, 0.0, 32.064971], [5.523504, -0.002497, 40.117492], [2.774231, 2.755388, 24.00871], [2.762198, 2.762, 32.064971], [2.760893, 2.758982, 40.119763], [2.744412, 2.699664, -0.001027], [5.52969, 0.001977, 28.035849], [5.524278, 0.0, 36.092505], [5.519966, -0.012562, 44.141438], [2.765207, 2.761526, 28.037064], [2.762278, 2.762, 36.092505], [2.759964, 2.751845, 44.146632], [2.764465, 5.521899, 26.029069], [2.762249, 5.523989, 34.078751], [2.761077, 5.521256, 42.131085], [5.524993, 2.761708, 26.020133], [5.524226, 2.761989, 34.078725], [5.523171, 2.758953, 42.131356], [2.7537, -0.005694, 22.033578], [2.763468, -3.6e-05, 30.051111], [2.762306, 1.1e-05, 38.106259], [2.762289, -0.010402, 46.153017], [5.524759, 2.762495, 30.050821], [5.524329, 2.762011, 38.106285], [5.520808, 2.746323, 46.159311]]}}, "run_times": ["r²SCAN relaxation of a strained layer in the DFT code, 4 runs (20 atoms): 23 to 69 s each on 16 vCPUs (AMD EPYC, Intel Xeon).", "r²SCAN bands and permittivity of a strained layer in the DFT code (20 atoms): 442 s on 16 vCPUs (AMD EPYC).", "r²SCAN, HSE06, dielectric-dependent hybrid and spin–orbit levels of a strained layer in the DFT code, 2 runs (20 atoms): 90 to 186 s each on 16 vCPUs (AMD EPYC).", "r²SCAN bands and permittivity of a strained layer in the DFT code (20 atoms): 45 s on 16 vCPUs (AMD EPYC).", "r²SCAN relaxation of the superlattice (120 atoms): 333 s on 16 vCPUs (AMD EPYC)."]}